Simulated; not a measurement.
{"formula": "ZrFe6Ga6", "space_group": "Immm", "property": "magnetic ground state among collinear orders", "method": {"name": "r²SCAN", "program": "dft", "known_error": "On metals of V to Ni other than oxides and halides in our tests, it told rightly whether a magnet has a net moment or is an antiferromagnet in 82 of 96, made strong magnets' net moments 14% too large on average, and gave moments to 13 of 22 that have no magnetic order. Its competing phases and elements may have used one too. Put on one zero, their energies agreed within 0.13 meV per atom in nine of ten, but about one magnetic run in fifty ended in another state."}, "notes": ["The moments are spins alone, and a site's is that within a sphere whose radius is about 0.4 of its atom's shortest bond.", "A label such as Fe1 counts that element's sites, in the structure's order.", "The polarisation is averaged over about 0.1 eV.", "Moments that are too large can reverse the polarisation's sign, as they do in iron.", "In our tests r²SCAN made most magnetic metals' net moments too large, a few by over half. A weak moment can be several times too large, and even a large one may not be real."], "caution": "Some of these results are doubtful; see the notes after them.", "structure": {"cell": {"a": 4.984, "b": 8.472, "c": 8.575}, "sites": [["Zr", "2a", 0, 0, 0], ["Fe", "4h", 0, 0.258, 0.5], ["Fe", "8k", 0.25, 0.25, 0.25], ["Ga", "4g", 0, 0.3308, 0], ["Ga", "4i", 0, 0, 0.3426], ["Ga", "4j", 0.5, 0, 0.1803]], "relaxed_in": "r²SCAN", "starting_structure": "a calculated one from the Materials Project"}, "values": {"magnetic_order": "ferromagnetic", "kind_of_order_is_decided_in_this_method": true, "net_moment_μB_per_formula_unit": 13.93, "magnetisation_T": 0.9, "site_moments_μB": {"Zr": -0.16, "Fe1": 2.56, "Fe2": 2.53, "Ga1": -0.05, "Ga2": -0.08, "Ga3": -0.08}, "spin_polarisation_at_fermi_level_percent": 42, "list_of_orders": [{"order": "parallel spins", "energy_meV_per_magnetic_atom": 0}, {"order": "spins opposed in none of the Fe1–Fe2 pairs at 2.48 Å and half of the Fe1–Fe1 pairs at 4.10 Å", "energy_meV_per_magnetic_atom": 15.4}, {"order": "spins opposed in none of the Fe1–Fe2 pairs at 2.48 Å and all of the Fe1–Fe1 pairs at 4.10 Å", "energy_meV_per_magnetic_atom": 30}, {"order": "spins opposed in all of the Fe1–Fe2 pairs at 2.48 Å and all of the Fe1–Fe1 pairs at 4.10 Å", "energy_meV_per_magnetic_atom": 347}]}, "ground_state": {"method": "r²SCAN", "program": "dft", "energy_above_hull_meV_per_atom": 0}, "notes_on_the_results": {"notes": ["By their coarse meshes of k-points, the list's energies can be several meV off.", "This is the lowest state found from 13 collinear starts. The list's distances and energies, per Fe, are from rougher runs with fewer k-points, on the structure relaxed from parallel spins. With the two compared states relaxed and with the full k-points, the best other state of short period lies 25 meV per Fe higher. An order that turns over less often, as with two layers up and two down, lies closer to parallel spins, at +13.0 meV per Fe with the full k-points, but isn't counted as the best other state. The list leaves out further states, from +149 up."]}}